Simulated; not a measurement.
{"formula": "C12H9Cl2CuN3S", "space_group": "Cc", "property": "relaxed structure and formation energy", "method": {"name": "r²SCAN+rVV10", "program": "dft", "known_error": "On molecular and organic crystals with hydrogen in our tests, none with a Hubbard U, it put 14 formation energies 0.1 eV per atom below their measured enthalpies, and made volumes 5% too small, on average. Its competing phases and elements may have used any of our builds. Put on one zero, their energies agreed within 0.13 meV per atom in nine of ten, but about one magnetic run in fifty ended in another state."}, "notes": ["The hull is built from a list of measured and predicted phases of these elements, in the same method. Most of those were relaxed by a learned potential and then loosely by DFT, which in a few left the potential's cell as it was.", "In our tests the cohesive energies of 22 transition metals missed by 0.4 eV per atom on average, and a compound carries its elements' errors in proportion.", "The formation energy leaves out zero-point energy, which matters with so much hydrogen, and in our tests those of compounds rich in N–H bonds lay 0.06 to 0.19 eV per atom below their measured enthalpies.", "An organic compound can lie far above the hull and still keep, since its bonds change only over high barriers.", "The groups are judged by their atoms' distances, and leave out bonds to metals.", "A label such as C1 counts that element's sites, in the structure's order.", "The formation energy is relative to fcc Cu, graphite, N₂ molecules, H₂ molecules, orthorhombic S₈ and Cl₂ molecules.", "Our list of phases has no other structure of this formula, so none was compared.", "r²SCAN binds monovalent Cu in halides too weakly against divalent Cu and the metal, by 0.3 to 0.5 eV for each Cu atom in our tests against measurement. So it makes the real CuCl, CuBr and CuI unstable, and halides with less Cu too stable.", "Without a U, the gap in r²SCAN+rVV10 of a compound with moments on an open d shell can be several times too narrow.", "r²SCAN+rVV10 can choose the wrong magnetic order, or give one to a crystal that really has none."], "caution": "Some of these results are doubtful; see the notes after them.", "values": {"formation_energy_eV_per_atom": -0.07, "energy_above_hull_meV_per_atom": 274, "cohesive_energy_eV_per_atom": 4.99, "band_gap_eV": 0.58, "gap_is_direct": false, "least_direct_gap_eV": 0.66, "density_g_per_cm3": 1.96, "volume_Å3_per_atom": 10.95, "magnetic_order": "ferromagnetic", "kind_of_order_is_decided_in_this_method": false, "net_moment_μB_per_formula_unit": 1.0, "covalent_groups_of_non_metals_per_formula_unit": {"C12H9N3S": 1}, "dimensions_of_bonding": 1, "is_polar": true, "nearest_neighbours_Å": {"N–H": 1.02, "C–H": 1.08, "C–N": 1.31, "C–C": 1.38, "N–S": 1.71, "Cu–N": 1.98, "H–Cl": 2.22, "Cu–Cl": 2.23}, "neighbours": {"Cu": "2 N at 1.98 and 2.03 Å (80° apart), 2 Cl at 2.23 and 2.26 Å and 1 S at 2.79 Å [1 more S at 3.23 Å]", "C1, C2, C3, C5, C10, C11 and C12": "1 H at 1.08 to 1.09 Å and 2 C at 1.38 to 1.39 Å (C–C–C 118 to 121°)", "C4": "2 C at 1.39 and 1.40 Å (120° apart) and 1 S at 1.76 Å", "C6": "2 N at 1.31 and 1.35 Å and 1 C at 1.47 Å", "C7": "1 H at 1.08 Å, 1 N at 1.33 Å and 1 C at 1.39 Å (N–C–C 122°)", "C8 and C9": "2 C at 1.39 to 1.47 Å and 1 N at 1.35 to 1.40 Å", "N1": "1 C at 1.31 Å, 1 S at 1.71 Å (C–N–S 122°) and 1 Cu at 1.98 Å", "N2": "2 C at 1.33 and 1.35 Å (119° apart) and 1 Cu at 2.03 Å", "N3": "1 H at 1.02 Å and 2 C at 1.35 and 1.40 Å (C–N–C 123°)", "H1, H2, H3, H4, H5, H6, H7 and H8": "1 C at 1.08 to 1.09 Å", "H9": "1 N at 1.02 Å, facing 1 Cl at 2.22 Å (N–H···Cl 161°)", "S": "1 N at 1.71 Å, 1 C at 1.76 Å (N–S–C 101°) and 1 Cu at 2.79 Å", "Cl1": "1 H at 2.22 Å (bonded to another atom) and 1 Cu at 2.26 Å", "Cl2": "1 Cu at 2.23 Å"}, "shortest_distances_of_other_pairs_Å": {"Cu–C": 2.81}, "lowest_mixture_of_other_formulas": [{"formula": "NH4Cl", "space_group": "P-43m", "share_of_atoms": 0.429, "formation_energy_eV_per_atom": -0.706, "structure_is_from": "the Materials Project"}, {"formula": "C", "share_of_atoms": 0.411}, {"formula": "C3H6N6", "space_group": "P2_1/c", "share_of_atoms": 0.089, "formation_energy_eV_per_atom": -0.23}, {"formula": "CuS", "space_group": "R-3m", "share_of_atoms": 0.071, "formation_energy_eV_per_atom": -0.291, "structure_is_from": "our own calculations"}], "energy_above_that_mixture_meV_per_atom": 274}, "structure": {"cell": {"a": 8.982, "b": 22.102, "c": 6.896, "beta": 116.38}, "sites": [["Cu", "4a", -0.0004, 0.0826, -0.0081], ["C", "4a", 0.0203, 0.4204, 0.7678], ["C", "4a", 0.0708, 0.3611, 0.7638], ["C", "4a", 0.1019, 0.1721, 0.5186], ["C", "4a", 0.1574, 0.1142, 0.596], ["C", "4a", 0.2159, 0.2169, 0.535], ["C", "4a", 0.2808, 0.0076, 0.183], ["C", "4a", 0.2865, 0.1694, 0.1168], ["C", "4a", 0.3262, 0.1003, 0.6781], ["C", "4a", 0.352, 0.0683, 0.1942], ["C", "4a", 0.3837, 0.2029, 0.619], ["C", "4a", 0.4394, 0.1444, 0.6876], ["C", "4a", 0.4531, 0.1844, 0.1888], ["N", "4a", 0.1191, 0.0053, 0.1059], ["N", "4a", 0.2371, 0.1128, 0.1191], ["N", "4a", 0.3821, 0.0411, 0.745], ["H", "4a", 0.0701, 0.3669, 0.2493], ["H", "4a", 0.1124, 0.4562, 0.8253], ["H", "4a", 0.1744, 0.2624, 0.479], ["H", "4a", 0.2015, 0.3516, 0.8187], ["H", "4a", 0.1889, 0.2031, 0.0536], ["H", "4a", 0.471, 0.2375, 0.6253], ["H", "4a", 0.4868, 0.2313, 0.1861], ["H", "4a", 0.4704, 0.3178, 0.951], ["H", "4a", 0.5082, 0.0354, 0.8144], ["S", "4a", 0.0169, 0.0598, 0.605], ["Cl", "4a", 0.2767, 0.4506, 0.5305], ["Cl", "4a", 0.3778, 0.3327, 0.3175]], "relaxed_in": "r²SCAN+rVV10", "before_relaxation": {"source": "a measured one from the Crystallography Open Database", "space_group": "Cc", "cell": {"a": 9.043, "b": 22.308, "c": 7.134, "beta": 116.72}, "sites": [["Cu", "4a", 0, 0.0832, 0], ["C", "4a", 0.019, 0.4201, 0.767], ["C", "4a", 0.0704, 0.3613, 0.7656], ["C", "4a", 0.1039, 0.17, 0.5204], ["C", "4a", 0.159, 0.113, 0.5978], ["C", "4a", 0.2176, 0.2139, 0.5352], ["C", "4a", 0.2798, 0.008, 0.1813], ["C", "4a", 0.2872, 0.1686, 0.1168], ["C", "4a", 0.3268, 0.0992, 0.6796], ["C", "4a", 0.3528, 0.0684, 0.1926], ["C", "4a", 0.3838, 0.2, 0.6186], ["C", "4a", 0.4392, 0.1428, 0.687], ["C", "4a", 0.4528, 0.1831, 0.1887], ["N", "4a", 0.1203, 0.0058, 0.1036], ["N", "4a", 0.2369, 0.1125, 0.1163], ["N", "4a", 0.3821, 0.0402, 0.7483], ["H", "4a", 0.0532, 0.3668, 0.2388], ["H", "4a", 0.0975, 0.4517, 0.8184], ["H", "4a", 0.1809, 0.2535, 0.488], ["H", "4a", 0.1846, 0.352, 0.8168], ["H", "4a", 0.2069, 0.1997, 0.0662], ["H", "4a", 0.4611, 0.2303, 0.629], ["H", "4a", 0.4848, 0.2235, 0.1849], ["H", "4a", 0.4889, 0.3211, 0.9575], ["H", "4a", 0.4932, 0.034, 0.802], ["S", "4a", 0.0184, 0.0591, 0.6063], ["Cl", "4a", 0.2782, 0.4503, 0.5313], ["Cl", "4a", 0.3819, 0.3331, 0.3274]]}}, "measured": ["Measured at 180 K: a = 9.043 Å, b = 22.308 Å, c = 7.134 Å and β = 116.72° (Clark et al., Dalton transactions, 2014; COD 7031611). The relaxed volume is 4.6% smaller. In the measured cell, the relaxed fractional coordinates put every atom but H within 0.07 Å of its measured place, and every H within 0.21 Å. A measured place of H is often rough, above all where it was found with X-rays, which hardly see H and put it too near the atom that it is bonded to."], "notes_on_the_results": {"notes": ["DFT reaches this structure both by itself and after a learned potential has taken the relaxation's first steps. No distortion of lower symmetry was looked for, except any that an order of spins or orbitals brings, so the crystal may be unstable against one.", "Another state ties with parallel spins, which are shown by convention.", "The lowest orders that were compared lie within 1 meV per magnetic atom of each other, so in this method the crystal would order only below about 10 K, if at all, unless other pairs of spins couple more strongly.", "The strongest bonds, judged by their lengths, form chains, and the shortest contact between those is H–Cl at 2.22 Å. Between atoms other than H it is N–Cl at 3.20 Å.", "The CuS in the mixture lies 8 meV per atom below a measured form, which is in space group P6_3/mmc (COD 9009723).", "The magnetic order is undecided, since the lowest states are too close to rank with confidence.", "The band gap is indirect, from the zone-boundary point k = (0.5, 0.5, 0) to the zone-boundary point k = (0, 1, 0). Both edges of the gap belong to the minority spin. The least direct gap within one spin lies at the zone-boundary point k = (0.5, 0.5, 0). Here k is in the reciprocal axes of the conventional cell."]}, "run_times": {"relaxation_and_ground_state": ["The learned potential PET-MAD, first guess at the structure, which DFT may not use (56 atoms): 47 s on 4 vCPUs (AMD EPYC).", "r²SCAN+rVV10 single point, 16 runs: from 10 s (56 atoms, 20 k-points, light settings) to 84 s (56 atoms, 96 k-points, spin-polarised) on 16 vCPUs, summing to 8.5 min.", "r²SCAN+rVV10 relaxation, 6 runs (spin-polarised): from 33 s (56 atoms, 15 k-points, 9 steps) to 2.6 min (112 atoms, 40 k-points, 2 steps) on 16 vCPUs (AMD EPYC), summing to 7.7 min.", "r²SCAN+rVV10 single point with band energies, 3 runs (56 atoms, 80 k-points, spin-polarised): from 80 s (bands at 15 k-points) to 2.9 min (bands at 99 k-points) on 16 vCPUs (AMD EPYC), summing to 6.1 min.", "Together these used 6.0 vCPU-hours."]}}